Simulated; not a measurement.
{"formula": "V5GaSn2", "space_group": "I4/mcm", "property": "Mössbauer parameters", "of": {"nucleus": "119Sn"}, "method": {"name": "r²SCAN", "program": "dft", "known_error": "In our tests its isomer shifts missed 27 measured ones by 0.12 mm/s on average, and its splittings were typically a quarter off, and too large for tin(II)."}, "notes": ["The parameters are for atoms at rest. Velocities are for the γ ray of 23.87 keV. The splitting has the sign of eQVzz, for the excited level's tabulated quadrupole moment Q of −132 mb (Stone, IAEA, INDC(NDS)-0833, 2021).", "The hyperfine field rests on the calculated magnetic order, leaves out its orbital and dipolar parts, and isn't given as a value. At Sb in Pd₂MnSb it was 15% too large (Phys. Rev. C 13, OSTI 7362589).", "The isomer shift is against CaSnO₃ or SnO₂, from the density at the nucleus by a straight line that is fitted to the measured shifts of 27 sites. How well it ranks similar crystals hasn't been tested.", "Spin–orbit coupling is left out, which can move the gradients at and beside Sn. In our tests it moved some heavy elements' by next to nothing, and Bi's in Bi₂Se₃ by over half.", "The gradients are those of the magnetic state, whose order, uneven filling of the orbitals or slight distortion can give a site a gradient or an asymmetry that the structure's symmetry forbids.", "The remaining notes are on the crystal's structure and ground state.", "r²SCAN can choose the wrong magnetic order, or give one to a crystal that really has none."], "caution": "The crystal's structure or ground state is in some doubt; see the notes after the results.", "values": {"sites": {"Sn": {"isomer_shift_mm_per_s": 1.61, "quadrupole_splitting_mm_per_s": -0.88, "Vzz_1e21_V_per_m2": 10.6, "asymmetry": 0.23, "Vzz_axis": "along c", "contact_hyperfine_field_T": null}}}, "structure": {"cell": {"a": 10.322, "c": 4.953}, "sites": [["V", "4b", 0, 0.5, 0.25], ["V", "16k", 0.068, 0.2201, 0], ["Ga", "4a", 0, 0, 0.25], ["Sn", "8h", 0.1681, 0.6681, 0]], "relaxed_in": "r²SCAN", "starting_structure": "a guess, made by putting other elements into another crystal's structure, and relaxing or resizing it with learned potentials"}, "ground_state": {"method": "r²SCAN", "program": "dft", "energy_above_hull_meV_per_atom": 40, "magnetic_order": "antiferromagnetic"}, "notes_on_the_results": {"notes": ["At Sn the calculation gives a contact hyperfine field of zero.", "By Löwdin's projections, Sn's valence shell holds 1.39 s and 3.27 p electrons, of which the p orbital along the axis of Vzz holds 1.05 electrons, and the two across it 1.11 each on average. These counts move charge from anions to cations, so they compare only between sites with like neighbours, and to about 0.03 electron. In our tests an imbalance of under 0.2 electron followed the gradient poorly. In a few test crystals an s electron was worth about +3.6 mm/s of shift, and a p electron −0.4.", "The remaining notes are on the crystal's structure and ground state.", "In its magnetic order, a distortion shifts atoms by up to 0.02 Å, which is averaged out in the structure that is given.", "The ground state's band edges weren't searched for again with spin–orbit coupling, so its gap with that may be too wide.", "Calculated moments can open a gap as narrow as this crystal's in one that is really a metal, as r²SCAN's do in TaSe₂, though a real gap may also be wider."]}, "run_times": {"this_property": ["r²SCAN single point with electric field gradients, 2 runs (32 atoms, spin-polarised): 49 s (108 k-points) and 2.3 min (192 k-points) on 16 vCPUs.", "r²SCAN single point (32 atoms, 180 k-points, spin-polarised): 2.5 min on 16 vCPUs (Intel Xeon).", "Together these used 89 vCPU-minutes."]}}